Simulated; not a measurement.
{"material": "amorphous SiO₂/largely crystalline HfO₂ with an oxide layer of 50% P and 50% Y", "family": "dipole layers between amorphous silica and largely crystalline hafnia", "design": {"dopant": "P", "codopant": "Y", "share": 50}, "added_cations_1e14_per_cm2": {"P": 3.63, "Y": 3.63}, "method": "Learned potentials made this structure. NEP89 quenched the two films, and PET-MAD relaxed them, and then, with every mass set to 25 u, melted the middle of the stack at 5000 K, held it at 3200 K for 4.5 ps, cooled it to 1400 K in 9 ps and then to 100 K, and relaxed it. r²SCAN at 500 eV (PAW, Γ point, dipole correction) then relaxed it for up to 12 steps, towards 0.12 eV/Å. Atoms tagged 0 stayed where the potentials put them, and those tagged 2 moved as one body. A threshold shift is the vacuum step of a blank, which is the same stack with a layer of HfO₂, less this stack's. In trials with P alone, no chain of bonds joined the silica to the hafnia in 3 of 16 cells. The shift of such a cell is that of two separate faces with the oxide between them, and not of a bonded gate stack.", "check_against_measurements": "This method missed its check: for six elements, differences between mean shifts were 0.32 V off, where 0.25 was allowed and predicting no change gives 0.44. That supports a large change's direction, and not its size. The other quantities are unchecked. No measured shift was compared for P. Measured with Y alone, in other stacks: −0.14 V for 0.1 nm of its oxide, and −0.22 V for 0.7 nm (Zheng et al., IEEE Transactions on Electron Devices, 2022).", "limits": "There is no silicon channel, gate metal or fixed charge, and the layer was put at the interface by hand. The potentials have no explicit long-range electrostatics. PET-MAD's energies favour large dipoles more than r²SCAN's do, so it probably exaggerates differences between layers. The slab's free faces can set its gap.", "note": "This is one small glass. Its step scatters by about 0.8 V from glass to glass, so only the mean of many is a prediction. A state's shares are as the DFT code divides it among the atoms, and another division would give other shares.", "caution": "Some of these results are doubtful; see the notes after them.", "zero_of_the_shifts": "The blank only adds HfO₂ to HfO₂, which should shift nothing, yet its vacuum step lies 0.26 ± 0.05 V from that of the stack with no layer, for an unknown cause. So the zero of these shifts is unsure by about that much, and those from the blank were mostly more negative than the measured ones.", "threshold_shift_of_all_cells_V": {"mean": -0.352, "standard_error": 0.103, "cells": 126, "mean_from_the_stack_with_no_layer": -0.091}, "r2SCAN": {"vacuum_step_hafnia_less_silica_eV": 0.445, "slab_gap_eV": 3.582, "highest_filled_state_shares": {"O": 0.96, "Si": 0.0, "Hf": 0.04, "P": 0.0, "Y": 0.0}, "lowest_empty_state_shares": {"O": 0.68, "Si": 0.26, "Hf": 0.01, "P": 0.0, "Y": 0.05}, "threshold_shift_V": -2.105, "largest_force_left_eV_per_angstrom": 0.084, "dopants": {"P": {"effective_coordination_number": 3.92, "oxygen_bond_angstrom": 1.539, "share_of_its_oxygens_on_Si": 0.0, "share_of_its_oxygens_on_Hf": 0.53}, "Y": {"effective_coordination_number": 5.26, "oxygen_bond_angstrom": 2.27, "share_of_its_oxygens_on_Si": 0.05, "share_of_its_oxygens_on_Hf": 0.63}}, "Si_O_Si_bridges": 48, "oxygens_on_one_Si": 0, "O_O_bonds": 0}, "structure_from_the_learned_potentials": {"cell_angstrom": [10.5, 10.5, 30.0], "elements": "O O O O O O Si O O O O Si O Si O O O O O O Si Si O O O Si O O Si Si O O Si O O O Si Si O O O Si O Si O Si O O O O O Si Si Si O O Si Si O Si O Si O Si O O O Si O O O Si O Hf Hf O O Hf O Hf Hf O O Hf O O Hf O O O O O Hf Hf Hf O O O O O O Hf O Hf O O O Hf O Hf O Hf Hf Hf O O Hf O O O O O O Hf O O O O O O O O Hf O O O Hf Hf O O Hf Hf O O P O Y O O Y P O O O O O O O O O O Y P P Y O O O", "tags": "011100101001001010101011100101000010110010110100011001110010010011011101122211221122222221111111222122221222111221111121211112221121122121222111111111111111111111111111", "positions_angstrom": [[5.513, 0.102, 5.603], [9.794, 0.711, 10.018], [0.052, 6.407, 12.193], [6.237, 7.077, 10.336], [1.048, 9.253, 6.367], [4.401, 6.578, 8.492], [4.319, 3.565, 9.699], [0.268, 1.223, 5.562], [5.798, 1.103, 12.638], [9.171, 1.807, 7.548], [7.974, 6.078, 5.434], [4.508, 2.09, 12.29], [6.774, 4.021, 6.412], [9.333, 6.546, 8.176], [8.206, 0.28, 12.109], [2.059, 8.61, 8.681], [9.758, 8.836, 11.237], [5.366, 3.629, 8.494], [9.379, 6.666, 9.797], [2.837, 3.448, 9.054], [5.11, 7.697, 9.389], [8.251, 4.642, 6.213], [4.44, 4.852, 10.688], [8.03, 7.001, 12.118], [4.622, 3.599, 12.954], [6.03, 10.327, 8.618], [4.247, 4.987, 6.45], [6.408, 0.133, 10.169], [10.263, 1.562, 8.701], [2.522, 8.77, 10.203], [8.074, 7.434, 7.621], [4.642, 2.486, 6.195], [9.298, 1.867, 5.928], [9.106, 3.44, 5.491], [0.396, 0.521, 12.466], [2.879, 0.58, 6.102], [6.632, 10.445, 11.77], [1.563, 6.125, 11.656], [4.71, 0.629, 8.077], [7.489, 8.835, 5.507], [3.145, 1.276, 12.751], [4.408, 0.924, 6.487], [1.911, 7.57, 11.051], [1.868, 0.96, 11.769], [7.22, 0.104, 7.564], [4.335, 5.111, 12.29], [5.75, 8.758, 8.38], [9.016, 5.047, 7.602], [2.831, 7.26, 6.546], [1.607, 2.408, 11.127], [2.172, 10.251, 10.755], [1.318, 0.357, 6.483], [1.547, 7.996, 7.273], [1.484, 3.509, 9.945], [2.81, 5.626, 12.604], [1.367, 4.997, 10.513], [7.268, 7.373, 6.188], [4.265, 6.544, 6.87], [6.242, 8.932, 12.241], [5.257, 3.793, 6.881], [1.049, 0.831, 8.02], [6.46, 7.325, 11.916], [5.643, 7.14, 6.227], [7.098, 10.354, 5.952], [4.544, 2.278, 10.681], [4.116, 8.567, 10.325], [0.276, 7.023, 7.556], [9.659, 10.431, 11.442], [5.434, 6.278, 12.68], [0.182, 3.07, 9.132], [8.124, 0.929, 5.29], [9.435, 7.225, 11.327], [6.932, 5.36, 18.768], [0.46, 1.892, 24.279], [0.461, 7.147, 24.277], [5.713, 3.045, 24.701], [10.092, 2.214, 19.866], [3.996, 3.9, 20.265], [9.214, 8.296, 24.702], [9.211, 9.732, 23.173], [0.497, 0.576, 20.601], [9.255, 9.919, 21.021], [2.205, 8.294, 24.703], [7.46, 7.148, 24.282], [7.46, 0.643, 22.693], [3.96, 0.642, 22.691], [2.211, 4.481, 23.18], [5.711, 8.296, 24.71], [9.211, 5.854, 24.651], [5.73, 4.546, 21.041], [4.763, 2.174, 19.485], [4.123, 5.129, 18.746], [5.98, 8.708, 16.281], [2.111, 9.192, 18.572], [4.842, 1.442, 17.527], [6.298, 8.66, 18.222], [7.464, 3.369, 22.886], [3.96, 5.894, 22.695], [0.464, 5.885, 22.698], [2.281, 7.155, 15.714], [0.462, 3.36, 22.888], [3.96, 7.145, 24.282], [5.708, 0.605, 24.647], [2.209, 9.73, 23.172], [2.108, 4.124, 16.199], [0.46, 8.609, 22.879], [2.213, 5.852, 24.652], [5.712, 4.485, 23.176], [3.8, 10.431, 18.583], [3.882, 0.551, 20.548], [7.69, 0.288, 18.859], [5.71, 9.733, 23.178], [9.214, 4.483, 23.18], [7.468, 5.796, 20.653], [6.166, 7.351, 20.486], [9.201, 4.684, 20.979], [6.714, 4.622, 16.935], [5.666, 10.03, 20.982], [2.208, 3.042, 24.709], [7.948, 2.94, 17.103], [3.961, 3.368, 22.891], [0.206, 5.197, 18.643], [8.6, 7.403, 19.751], [5.301, 6.917, 18.748], [3.101, 1.857, 16.724], [9.209, 0.602, 24.646], [3.961, 8.616, 22.893], [0.46, 0.635, 22.694], [9.018, 0.752, 15.711], [2.278, 1.786, 20.738], [7.459, 5.895, 22.698], [2.228, 9.702, 20.702], [7.406, 9.371, 20.106], [9.211, 3.044, 24.706], [5.709, 5.854, 24.65], [5.811, 6.59, 16.718], [7.461, 1.899, 24.275], [9.598, 6.82, 18.184], [7.46, 8.616, 22.891], [2.209, 0.6, 24.644], [3.96, 1.895, 24.276], [0.449, 3.974, 20.176], [3.481, 7.657, 18.432], [1.958, 9.55, 16.491], [8.89, 8.062, 15.112], [0.488, 10.412, 18.7], [2.265, 5.863, 17.586], [0.879, 7.603, 18.273], [9.853, 4.138, 14.668], [9.26, 1.377, 17.904], [8.876, 5.11, 15.162], [4.167, 8.783, 15.501], [5.491, 3.102, 16.548], [9.828, 8.93, 14.342], [1.967, 3.288, 18.511], [7.406, 8.413, 14.881], [9.13, 8.106, 16.624], [2.096, 9.221, 14.118], [7.401, 4.624, 14.916], [9.102, 6.579, 14.563], [0.694, 2.02, 16.629], [7.345, 1.949, 15.316], [1.934, 2.853, 17.013], [2.624, 8.596, 15.392], [0.498, 0.209, 15.037], [2.214, 4.53, 20.994], [8.789, 5.458, 16.7], [5.989, 0.335, 16.269]]}, "structure_after_r2SCAN": {"cell_angstrom": [10.5, 10.5, 30.0], "elements": "O O O O O O Si O O O O Si O Si O O O O O O Si Si O O O Si O O Si Si O O Si O O O Si Si O O O Si O Si O Si O O O O O Si Si Si O O Si Si O Si O Si O Si O O O Si O O O Si O Hf Hf O O Hf O Hf Hf O O Hf O O Hf O O O O O Hf Hf Hf O O O O O O Hf O Hf O O O Hf O Hf O Hf Hf Hf O O Hf O O O O O O Hf O O O O O O O O Hf O O O Hf Hf O O Hf Hf O O P O Y O O Y P O O O O O O O O O O Y P P Y O O O", "tags": "011100101001001010101011100101000010110010110100011001110010010011011101122211221122222221111111222122221222111221111121211112221121122121222111111111111111111111111111", "positions_angstrom": [[5.513, 0.102, 5.603], [9.773, 0.703, 10.004], [0.07, 6.393, 12.186], [6.231, 7.052, 10.332], [1.048, 9.253, 6.367], [4.401, 6.578, 8.492], [4.322, 3.54, 9.706], [0.268, 1.223, 5.562], [5.817, 1.052, 12.638], [9.171, 1.807, 7.548], [7.974, 6.078, 5.434], [4.513, 2.044, 12.285], [6.774, 4.021, 6.412], [9.333, 6.546, 8.176], [8.213, 0.208, 12.103], [2.059, 8.61, 8.681], [9.777, 8.806, 11.154], [5.366, 3.629, 8.494], [9.4, 6.619, 9.785], [2.837, 3.448, 9.054], [5.117, 7.691, 9.394], [8.251, 4.642, 6.213], [4.448, 4.823, 10.688], [8.045, 6.984, 12.049], [4.588, 3.548, 12.936], [6.03, 10.327, 8.618], [4.247, 4.987, 6.45], [6.422, 0.133, 10.156], [10.263, 1.562, 8.701], [2.53, 8.722, 10.203], [8.074, 7.434, 7.621], [4.642, 2.486, 6.195], [9.298, 1.867, 5.928], [9.106, 3.44, 5.491], [0.396, 0.396, 12.453], [2.879, 0.58, 6.102], [6.638, 10.401, 11.745], [1.581, 6.086, 11.684], [4.71, 0.629, 8.077], [7.489, 8.835, 5.507], [3.178, 1.177, 12.718], [4.408, 0.924, 6.487], [1.936, 7.472, 10.968], [1.869, 0.889, 11.781], [7.22, 0.104, 7.564], [4.348, 5.067, 12.295], [5.75, 8.758, 8.38], [9.016, 5.047, 7.602], [2.831, 7.26, 6.546], [1.609, 2.316, 11.111], [2.156, 10.19, 10.753], [1.318, 0.357, 6.483], [1.547, 7.996, 7.273], [1.494, 3.46, 9.971], [2.84, 5.61, 12.613], [1.367, 4.914, 10.59], [7.268, 7.373, 6.188], [4.265, 6.544, 6.87], [6.235, 8.902, 12.215], [5.257, 3.793, 6.881], [1.049, 0.831, 8.02], [6.472, 7.287, 11.92], [5.643, 7.14, 6.227], [7.098, 10.354, 5.952], [4.558, 2.24, 10.672], [4.127, 8.566, 10.324], [0.276, 7.023, 7.556], [9.663, 10.388, 11.406], [5.467, 6.218, 12.67], [0.19, 3.059, 9.138], [8.124, 0.929, 5.29], [9.465, 7.198, 11.312], [6.792, 4.606, 18.47], [0.349, 1.126, 23.991], [0.35, 6.381, 23.989], [5.602, 2.28, 24.413], [9.98, 1.475, 19.625], [3.846, 3.079, 20.005], [9.103, 7.531, 24.414], [9.1, 8.966, 22.885], [0.377, -0.168, 20.331], [9.162, 9.159, 20.733], [2.094, 7.529, 24.415], [7.349, 6.383, 23.994], [7.349, -0.123, 22.405], [3.849, -0.123, 22.402], [2.1, 3.716, 22.892], [5.6, 7.531, 24.422], [9.1, 5.089, 24.363], [5.599, 3.743, 20.744], [4.653, 1.379, 19.177], [3.987, 4.32, 18.475], [5.779, 7.956, 16.065], [1.94, 8.421, 18.336], [4.601, 0.69, 17.236], [6.09, 7.883, 17.992], [7.353, 2.603, 22.598], [3.85, 5.128, 22.407], [0.353, 5.12, 22.41], [2.093, 6.414, 15.463], [0.351, 2.594, 22.6], [3.849, 6.379, 23.994], [5.597, -0.161, 24.359], [2.098, 8.964, 22.884], [1.932, 3.41, 15.913], [0.35, 7.844, 22.591], [2.102, 5.087, 24.364], [5.601, 3.72, 22.888], [3.622, 9.665, 18.276], [3.779, -0.229, 20.261], [7.591, -0.555, 18.581], [5.599, 8.968, 22.89], [9.103, 3.718, 22.891], [7.307, 4.99, 20.382], [6.015, 6.547, 20.242], [9.069, 3.928, 20.699], [6.514, 3.867, 16.648], [5.548, 9.254, 20.69], [2.098, 2.276, 24.42], [7.742, 2.192, 16.885], [3.85, 2.602, 22.603], [0.062, 4.448, 18.387], [8.444, 6.636, 19.48], [5.134, 6.132, 18.514], [2.883, 1.118, 16.38], [9.098, -0.164, 24.358], [3.85, 7.851, 22.605], [0.349, -0.13, 22.406], [8.844, 0.018, 15.511], [2.229, 1.068, 20.447], [7.348, 5.13, 22.41], [2.098, 8.957, 20.426], [7.294, 8.569, 19.855], [9.1, 2.279, 24.418], [5.598, 5.089, 24.362], [5.618, 5.83, 16.446], [7.35, 1.133, 23.987], [9.429, 6.041, 17.92], [7.349, 7.851, 22.603], [2.098, -0.166, 24.356], [3.849, 1.129, 23.988], [0.316, 3.244, 19.933], [3.302, 6.872, 18.209], [1.794, 8.797, 16.252], [8.65, 7.348, 14.878], [0.359, 9.691, 18.422], [2.104, 5.11, 17.348], [0.683, 6.868, 17.957], [9.769, 3.533, 14.321], [9.077, 0.661, 17.698], [8.718, 4.378, 14.883], [3.982, 8.031, 15.242], [5.311, 2.334, 16.232], [9.631, 8.224, 14.169], [1.82, 2.538, 18.217], [7.178, 7.74, 14.608], [8.831, 7.334, 16.396], [1.905, 8.492, 13.876], [7.274, 3.809, 14.644], [8.803, 5.874, 14.302], [0.482, 1.337, 16.36], [7.14, 1.172, 15.102], [1.747, 2.139, 16.717], [2.441, 7.852, 15.144], [0.329, -0.513, 14.904], [2.094, 3.793, 20.7], [8.64, 4.679, 16.422], [5.787, -0.426, 16.038]]}, "notes_on_the_results": {"known_limit": "The melt's height was fixed by an assumed volume for each oxide, mostly near its crystal's, so the added thickness largely repeats that input, and says little about which volumes suit a glass. Also, the blank's own HfO₂ opens about two Si–O–Si bridges a cell, and leaves about four more oxygens on one Si, so a gain in bridges against the blank needn't mean that a layer makes any. "}, "run_times": ["melt and quench of 2 cells with the learned potential PET-MAD, 64 runs (168 atoms): 2,067 to 4,628 s each on 4 vCPUs (AMD EPYC, Intel Xeon).", "r²SCAN relaxation, 128 runs (168 atoms): 126 to 1,154 s each on 16 vCPUs (AMD EPYC, Intel Xeon).", "HSE06 single point, 4 runs (168 atoms): 426 to 1,003 s each on 16 vCPUs (AMD EPYC, Intel Xeon)."]}